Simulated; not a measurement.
{"formula": "KBe2B3O7", "space_group": "C2/c", "property": "band gap under pressure", "method": {"name": "r²SCAN, from cells of slightly less and more volume with the shape and atoms relaxed, at 0 K", "program": "dft", "known_error": "In our tests of r²SCAN on nine mostly stiff crystals without moments, the gap's dE/d ln V was on average 1.0 eV from the measured one and its dE/dP 7 meV per GPa, though a soft crystal's error per GPa can be many times that."}, "notes": ["The remaining notes are on the crystal's structure and ground state.", "The gap in r²SCAN is typically 20 to 30% too narrow, by our tests."], "values": {"gap_slope_with_pressure_meV_per_GPa": 116, "gap_slope_with_log_volume_eV": -5.38, "least_direct_gap_slope_with_log_volume_eV": -5.05, "hydrostatic_bulk_modulus_GPa": 46.6}, "structure": {"cell": {"a": 10.395, "b": 8.984, "c": 6.531, "beta": 114.71}, "sites": [["K", "4e", 0, 0.1777, 0.25], ["Be", "8f", 0.1545, 0.2097, 0.843], ["B", "4e", 0, 0.5502, 0.25], ["B", "8f", 0.2485, 0.0193, 0.1836], ["O", "4e", 0, 0.7024, 0.25], ["O", "8f", 0.1142, 0.4661, 0.2643], ["O", "8f", 0.1502, 0.0705, 0.6969], ["O", "8f", 0.2211, 0.1658, 0.1174]], "relaxed_in": "r²SCAN", "starting_structure": "a measured one from the Crystallography Open Database"}, "ground_state": {"method": "r²SCAN", "program": "dft", "energy_above_hull_meV_per_atom": 8, "band_gap_eV": 6.17, "magnetic_order": "none"}, "notes_on_the_results": {"notes": ["With 2% less and more volume (steps of 0.02 in ln V), and the shape and atoms relaxed, the pressure changes by +0.97 and −0.90 GPa, which is a bulk modulus of 46.6 GPa. Each 1% of volume changes a by 0.18%, b by 0.00% and c by 0.85%, and the angles too.", "The r²SCAN gap changes by +112 meV when squeezed and by −104 meV when stretched, so dE/d ln V is −5.38 eV and dE/dP is 115.5 meV per GPa.", "The least direct gap changes by +99 meV when squeezed and by −103 meV when stretched, so its dE/d ln V is −5.05 eV and its dE/dP is 108.4 meV per GPa."]}, "run_times": {"this_property": ["r²SCAN relaxation in a fixed cell, 7 runs (26 atoms, 147 k-points): from 16 s (4 steps) to 32 s (5 steps) on 16 vCPUs (AMD EPYC), summing to 2.7 min.", "r²SCAN single point with band energies, 3 runs (26 atoms, 36 k-points, bands at 60 k-points): 9 to 13 s each on 16 vCPUs (AMD EPYC), summing to 31 s.", "Together these used 51 vCPU-minutes."]}}